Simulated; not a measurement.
{"formula": "Y3Pt12Sb", "space_group": "P4/mmm", "property": "relaxed structure and formation energy", "method": {"name": "r²SCAN", "program": "our DFT code", "known_error": "On alloys and other crystals with few anions or none in our tests, it missed measured formation enthalpies by 0.05 eV per atom and volumes by 1.5% on average. Its competing phases and elements may have used any of our builds. Put on one zero, their energies agreed within 0.13 meV per atom in nine of ten, but about one magnetic run in fifty ended in another state."}, "notes": ["A learned potential took the relaxation's first steps, and DFT finished it. No distortion of lower symmetry was looked for, except any that an order of spins or orbitals brings, so the crystal may be unstable against one.", "The values with spin–orbit coupling rest on a further run, with no atom moved. All the others leave it out. In our tests on six compounds, our DFT code and VASP differed by 0.01 eV per atom on average in the coupling's effect on the formation energy.", "The hull is built from a list of measured and predicted phases of these elements, in the same method. Most of those were relaxed by a learned potential and then loosely by DFT, which in a few left the potential's cell as it was.", "In our tests the cohesive energies of 22 transition metals missed by 0.4 eV per atom on average, and a compound carries its elements' errors in proportion.", "The states at the Fermi level are averaged over about 0.1 eV.", "A label such as Y1 counts that element's sites, in the structure's order.", "The formation energy is relative to hcp Y (ferromagnetic in r²SCAN, unlike the real metal; the moments lower that metal by about 40 meV per Y atom), fcc Pt and rhombohedral Sb.", "Our list of phases has no other structure of this formula, so none was compared."], "values": {"formation_energy_eV_per_atom": -0.842, "energy_above_hull_meV_per_atom": 35, "cohesive_energy_eV_per_atom": 6.03, "band_gap_eV": 0.0, "states_at_fermi_level_per_eV_per_atom": 0.52, "unenhanced_sommerfeld_coefficient_mJ_per_K2_per_mol_of_atoms": 1.24, "density_g_per_cm3": 16.63, "volume_Å3_per_atom": 17.03, "magnetic_order": "none", "formation_energy_with_spin_orbit_eV_per_atom": -0.796, "band_gap_with_spin_orbit_eV": 0.0, "states_at_fermi_level_with_spin_orbit_per_eV_per_atom": 0.54, "dimensions_of_bonding": 3, "is_polar": false, "nearest_neighbours_Å": {"Pt–Pt": 2.84, "Pt–Sb": 2.84, "Y–Pt": 2.87}, "neighbours": {"Y1 and Y2": "12 Pt at 2.87 to 2.94 Å [cuboctahedron]", "Pt1, Pt3 and Pt4": "4 Y at 2.87 to 2.90 Å and 8 Pt at 2.89 to 2.92 Å [cuboctahedron]", "Pt2": "8 Pt at 2.84 Å and 4 Sb at 2.89 Å [cuboctahedron]", "Pt5": "8 Pt (2 at 2.84 and 6 at 2.89 Å), 2 Sb at 2.84 Å and 2 Y at 2.94 Å [cuboctahedron]", "Sb": "12 Pt (8 at 2.84 and 4 at 2.89 Å) [cuboctahedron]"}, "lowest_mixture_of_other_formulas": [{"formula": "YPt5Sb", "space_group": "P4/mmm", "share_of_atoms": 0.438, "formation_energy_eV_per_atom": -0.78, "structure_is_by_analogy": true}, {"formula": "YPt3", "space_group": "Pm-3m", "share_of_atoms": 0.375, "formation_energy_eV_per_atom": -1.057, "structure_is_from": "the Materials Project"}, {"formula": "YPt5", "space_group": "P6/mmm", "share_of_atoms": 0.188, "formation_energy_eV_per_atom": -0.741, "structure_is_by_analogy": true}], "energy_above_that_mixture_meV_per_atom": 35}, "structure": {"cell": {"a": 4.084, "c": 16.333}, "sites": [["Y", "1a", 0, 0, 0], ["Y", "2g", 0, 0, 0.2497], ["Pt", "1c", 0.5, 0.5, 0], ["Pt", "1d", 0.5, 0.5, 0.5], ["Pt", "2h", 0.5, 0.5, 0.254], ["Pt", "4i", 0, 0.5, 0.1259], ["Pt", "4i", 0, 0.5, 0.3789], ["Sb", "1b", 0, 0, 0.5]], "relaxed_in": "r²SCAN", "before_relaxation": {"source": "a calculated one from the Alexandria database", "space_group": "P4/mmm", "cell": {"a": 4.121, "c": 16.424}, "sites": [["Y", "1a", 0, 0, 0], ["Y", "2g", 0, 0, 0.2492], ["Pt", "1c", 0.5, 0.5, 0], ["Pt", "1d", 0.5, 0.5, 0.5], ["Pt", "2h", 0.5, 0.5, 0.2537], ["Pt", "4i", 0, 0.5, 0.1258], ["Pt", "4i", 0, 0.5, 0.3785], ["Sb", "1b", 0, 0, 0.5]]}}, "notes_on_the_results": {"notes": ["The relaxed crystal is itself among the listed phases, one from Alexandria.", "No lower state came from starting with parallel spins."]}, "run_times": {"relaxation_and_ground_state": ["The learned potential PET-MAD, first guess at the structure, which DFT may not use (16 atoms): 12 s on 4 vCPUs (Intel Xeon).", "Our DFT code, r²SCAN single point, 4 runs (16 atoms): from 12 s (32 k-points, spin-polarised) to 37 s (144 k-points, spin-polarised, light settings) on 4 vCPUs (AMD EPYC), summing to 98 s.", "Our DFT code, r²SCAN single point (16 atoms, 768 k-points): 22 s on 16 vCPUs (AMD EPYC).", "Our DFT code, r²SCAN relaxation (16 atoms, 243 k-points, 5 steps): 14 s on 16 vCPUs (AMD EPYC).", "Our DFT code, r²SCAN single point with band energies (16 atoms, 196 k-points, bands at 103 k-points): 16 s on 16 vCPUs (AMD EPYC).", "Our DFT code, r²SCAN single point with density of states (16 atoms, 98 k-points, 784-point k-mesh for the density of states): 16 s on 16 vCPUs (AMD EPYC).", "Our DFT code, r²SCAN+SOC single point with density of states (16 atoms, 98 k-points, 784-point k-mesh for the density of states): 2.2 min on 16 vCPUs (Intel Xeon).", "Together these used 61 vCPU-minutes."]}}